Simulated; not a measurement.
{"formula": "P2O5", "space_group": "Fdd2", "property": "lattice thermal conductivity", "of": {"temperature_K": 300}, "method": {"name": "the phonons' Boltzmann equation with three-phonon, four-phonon and isotope scattering, and wave-like tunnelling between branches, on forces from r²SCAN", "program": "The DFT code, and phono3py 4.13, with our own scripts for the force constants, the four-phonon rates and the isotopes' scattering", "known_error": "In our test of r²SCAN near 300 K on 44 crystals that are bonded in three dimensions, it lay typically 13% above single crystals' measured values and 50% above polycrystals', and one in ten was off by a factor of 2. Our first tests had four-phonon rates from the quartic constants alone. With this record's method, on r²SCAN's or r²SCAN+rVV10's forces from the DFT code, 68 crystals' conductivities near 300 K lay a median of 12% above their measured values, and missed them by a factor of 1.3 on average. Most of those have no molecular ion."}, "notes": ["The conductivity is a mean over directions, for the perfect lattice as it is at 0 K, whether or not that survives to this temperature.", "The force constants were fitted to the forces in 100 randomly displaced supercells, with Born charges found by perturbation theory with r²SCAN.", "The strongest bonds set the cubic forces' share, which says little of a loosely held atom.", "The carriers' medians are weighted by the heat that each mode carries, and that of the free path needn't be the product of the other two. These medians follow whichever modes still carry the heat, so more scattering can raise them.", "The carriers' speed along a direction is only its part that way, and the figures that name no direction are of the mean.", "Branches are counted from the lowest at each wavevector.", "The phonons' mesh has 540 wavevectors, and a listed mode's share of the heat is that of all its equivalent wavevectors together. The modes nearest Γ also stand for the longer waves that the mesh misses, so their shares, and those of the lowest frequencies, depend on the mesh.", "Tunnelling between branches is in the conductivity, and is left out of the shares of the heat and of the medians.", "An element's sites are numbered in the order in which the structure lists them.", "Wavevectors q are in the reciprocal axes of the conventional cell.", "The remaining notes are on the crystal's structure and ground state.", "A real form can lie above another if it is made at high pressure or temperature. DFT can also misrank two forms, as r²SCAN puts rutile above anatase, and hcp Co above bcc.", "The gap in r²SCAN is typically 20 to 30% too narrow, by our tests."], "structure": {"cell": {"a": 8.137, "b": 16.367, "c": 5.321}, "sites": [["P", "16b", 0.0802, 0.0753, 0], ["O", "8a", 0, 0, 0.1431], ["O", "16b", 0.071, 0.3637, 0.4746], ["O", "16b", 0.0842, 0.3062, 0.0188]], "relaxed_in": "r²SCAN", "starting_structure": "a calculated one from the Materials Project"}, "values": {"conductivity_W_per_m_K": 4.8, "conductivity_by_axis_W_per_m_K": {"a": 6.5, "b": 4.7, "c": 3.2}, "isotopically_pure_conductivity_W_per_m_K": 4.8, "conductivity_in_100_nm_grains_W_per_m_K": 3.9, "conductivity_by_axis_within_one_100_nm_grain_W_per_m_K": {"a": 5.5, "b": 3.7, "c": 2.5}, "frequency_below_which_heat_is_carried_in_100_nm_grains_cm-1": {"50%": 157, "90%": 436}, "percent_of_heat_by_the_lowest_three_branches_in_100_nm_grains": 39, "lattice_thermal_diffusivity_mm2_per_s": 2.5, "isochoric_heat_capacity_MJ_per_m3_K": 1.95, "heat_carriers": {"median_free_path_nm": null, "median_speed_km_per_s": 2.7, "median_lifetime_ps": null, "percent_of_heat_capacity_that_carries_half_the_heat": null}, "heat_carriers_along_the_best_direction": {"median_speed_km_per_s": 2.4, "median_lifetime_ps": null, "percent_of_heat_capacity_that_carries_half_the_heat": null}, "heat_carriers_along_the_worst_direction": {"median_speed_km_per_s": 1.9, "median_lifetime_ps": null, "percent_of_heat_capacity_that_carries_half_the_heat": null}, "frequency_below_which_heat_is_carried_cm-1": {"50%": 98, "90%": 410}, "percent_of_heat_by_frequency_cm-1": {"0 to 50": 26, "50 to 100": 24, "100 to 150": 7, "150 to 200": 11, "200 to 250": 8, "250 to 300": 4, "300 to 350": 4, "350 to 400": 4, "400 to 450": 3, "450 to 500": 3, "over 500": 4}, "percent_of_heat_by_branch": {"1": 18, "2": 16, "3": 15, "4": 3, "5": 3, "6": 2, "7 to 42": 43}, "modes_that_carry_the_most_heat": [{"branch": 3, "at": "q = (0, 1/3, 1/9)", "equivalent_wavevectors": 4, "frequency_cm-1": 53, "speed_km_per_s": 6.3, "lifetime_ps": null, "percent_of_heat": null}, {"branch": 3, "at": "q = (0, 1/3, 0)", "equivalent_wavevectors": 2, "frequency_cm-1": 50, "speed_km_per_s": 6.5, "lifetime_ps": null, "percent_of_heat": null}, {"branch": 2, "at": "q = (1/5, 1/3, 0)", "equivalent_wavevectors": 4, "frequency_cm-1": 41, "speed_km_per_s": 3.4, "lifetime_ps": null, "percent_of_heat": null}, {"branch": 2, "at": "q = (0, 0, 1/9)", "equivalent_wavevectors": 2, "frequency_cm-1": 26, "speed_km_per_s": 3.6, "lifetime_ps": null, "percent_of_heat": null}, {"branch": 1, "at": "q = (1/5, 1/3, 1/9)", "equivalent_wavevectors": 8, "frequency_cm-1": 31, "speed_km_per_s": 2.7, "lifetime_ps": null, "percent_of_heat": null}, {"branch": 1, "at": "q = (1/5, 0, 1/9)", "equivalent_wavevectors": 4, "frequency_cm-1": 28, "speed_km_per_s": 3.3, "lifetime_ps": null, "percent_of_heat": null}, {"branch": 2, "at": "q = (1/5, 1/3, 1/9)", "equivalent_wavevectors": 8, "frequency_cm-1": 47, "speed_km_per_s": 3.0, "lifetime_ps": null, "percent_of_heat": null}, {"branch": 1, "at": "q = (0, 1/3, 1/9)", "equivalent_wavevectors": 4, "frequency_cm-1": 28, "speed_km_per_s": 3.0, "lifetime_ps": null, "percent_of_heat": null}], "heat_capacity_weighted_anharmonic_linewidth_percent_of_frequency": 1.3, "cubic_forces_at_classical_thermal_displacements_percent_of_harmonic": 13, "four_phonon_percent_of_heat_carrying_phonons_scattering": 6, "tunnelling_percent_of_conductivity": 8}, "ground_state": {"method": "r²SCAN", "program": "dft", "energy_above_hull_meV_per_atom": 7, "magnetic_order": "none"}, "notes_on_the_results": {"notes": ["The isotopes' scattering is by Tamura's formula, with each atom's density of modes from our own sum over 23,809 wavevectors, in place of phono3py's widths.", "The four-phonon rates are our own sum of the golden rule. Beside the quartic constants, their amplitude has the cubic ones in second order, which cancel much of the quartic term where stiff bonds swing.", "Resonances, which the three-phonon rates already count, are subtracted from the four-phonon ones, and a rate that then falls below zero is set to zero.", "The conductivity along b may not be converged, since the mesh of phonons has no more wavevectors along b than the coarser one that checks it.", "In a piezoelectric crystal single modes' lifetimes are sensitive to the dynamical quadrupoles, which are left out. So the listed modes have no lifetimes or shares of the heat, and only the speed is given for the carriers.", "The conductivity would be 6% higher without four-phonon scattering, and 1% higher in the relaxation-time approximation.", "Our own correction for the longest sound waves, which phono3py's mesh samples poorly, gives 9% of the conductivity.", "The grains' walls are taken to scatter every phonon. The conductivity in grains includes 0.41 W/(m K) of tunnelling, which was calculated again with the walls' scattering added to the modes' widths. The values by axis within one grain include tunnelling.", "Tunnelling isn't calculated again for the mean values without four-phonon scattering and with one isotope of each element, but is held at 0.40 W/(m K).", "By the fitted force constants, the lowest optical mode at Γ is 86 cm⁻¹, with 66% of its kinetic energy on O (33% on O2 and 33% on O3) and 34% on P; and the lowest mode of the waves that double the cell, at the zone-boundary point q = (0, 1, 0), is 41 cm⁻¹, with 60% of its kinetic energy on O (30% on O3 and 20% on O2) and 40% on P. A mode can be low because its atoms are heavy, so these shares needn't show which atom is held most loosely.", "A separate calculation of its harmonic spectrum, by frozen waves, found no imaginary mode at its own wavevectors.", "The remaining notes are on the crystal's structure and ground state.", "The crystal's relaxation began in space group P1 with 14 atoms in the primitive cell, and ended within 0.03 Å of the higher symmetry of space group Fdd2.", "The crystal lies 7 meV per atom above another structure of this formula, a measured one (COD 2003536) in space group Pnma, whose strongest bonds, judged by their lengths, form layers."]}, "run_times": {"this_property": ["Drawing of randomly displaced supercells: 2 s on 4 vCPUs (AMD EPYC).", "r²SCAN single point, 48 runs: from 15 s (42 atoms, 6 k-points) to 46 s (42 atoms, 12 k-points) on 4 vCPUs (Intel Xeon), summing to 25 min.", "r²SCAN single point, 56 runs: from 6 s (56 atoms, 2×2×2 k-mesh) to 24 s (70 atoms, 6 k-points) on 16 vCPUs, summing to 11 min.", "r²SCAN DFPT permittivity and Born charges with their ground state (14 atoms, 48 k-points, further k-points of its own for the field's response): 21 s on 16 vCPUs (Intel Xeon).", "phono3py and our own script, phonon Boltzmann transport with three-phonon scattering and randomly sampled four-phonon processes, after a fit of force constants to given forces (14 atoms, 540 three-phonon q-points): 15 min on 16 vCPUs (AMD EPYC).", "Together these used 8.5 vCPU-hours."]}}